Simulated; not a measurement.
{"material": "amorphous Si₀.₈Al₀.₂O₁.₉ on InGaAs₂", "family": "amorphous insulators on silicon, germanium and other cubic channels", "design": {"channel": "InGaAs2", "host": "Si", "guest": "Al", "share": 0.2, "nitrogen": 0}, "what": "one periodic stack of amorphous Si₀.₈Al₀.₂O₁.₉ and InGaAs₂(001), with two interfaces", "formula": "Al12Ga24In24As40O126Si48", "method": "A stack is periodic, with two abrupt interfaces on InGaAs₂(001), and has no native oxide, interlayer, hydrogen or fixed charge. Both of the channel's faces end in Ga and In. The insulator has just enough extra anions to take the electrons of the faces' cut bonds. The channel is an unstrained, ordered cell of eight atoms, and not a random alloy. The insulator was melted and quenched between the faces by the learned potential PET-MAD, with every mass set to 25 u, under restraints that keep the channel whole, its back bonds free of anions, the anions apart and the film unpolarised. Then r²SCAN relaxed it for up to about eight steps at one k-point, with the channel's inner planes held, and lined up the two sides by the potentials at their atoms. The insulator's edges are medians over 6 cells of the glass alone, which PET-MAD quenched and r²SCAN relaxed. They are from PBE0 with 1/ε∞ of exact exchange, in one snapshot of PET-MAD's zero-point and 300 K vibrations. The channel's edges are HSE06's at r²SCAN's lattice, with the valence edge raised as spin–orbit coupling raises r²SCAN's. The code is our DFT code, but for the channel's lattice and spin–orbit shift and the glass's ε∞, which are VASP's.", "check_against_measurements": {"summary": "This method failed its check, against internal photoemission from one group on 12 channels and photoemission from seven groups on silicon. Between channels, a change in the insulator's conduction edge over the channel's valence edge was 0.68 eV off (root mean square), where 0.5 was allowed and predicting no change gives 0.70. A change of insulator was 0.69 eV off for electrons, against 0.64, and 0.87 for holes, against 0.92. Without silica, both were about twice as far off as predicting no change. Against internal photoemission, the conduction edges of insulators other than silica lay 0.5 eV too low on silicon, on average, and 0.5 eV too high on germanium. Barriers for holes were 0.7 eV too high on average, and Al₂O₃'s and HfO₂'s on silicon 0.9 to 2.3 eV too high. Nine of the alloy channels weren't compared, SiGe among them. The channel's gap, which the barrier for electrons subtracts, is unchecked, as are the density, the permittivity and the bonds.", "properties": {}}, "caveats": ["The potential feels no long-range field, and it sets where the ions near the interface end up, and so the interface's dipole. Melting eight pairs again in r²SCAN moved their mean barriers by up to 0.7 eV, and the standard errors leave that out.", "A stack has a gap if r²SCAN gives it over 0.3 eV at its one k-point. The others are averaged in, and the mean is unsound if they are the majority.", "By our own rule, a cell is partly crystallised if its cations' strongest Bragg peak is over half a perfect crystal's. Glassy ones have 0.15 to 0.4 of it, and some lie between.", "The hybrid's gaps of these glasses can miss those of real films by about 2 eV either way. Silica's is 9.9 eV against a measured 8.9 (Afanas'ev and Stesmans, 2000)."], "this_stack": {"electron_barrier_ev": 3.953, "hole_barrier_ev": 4.503, "r2scan_gap_at_one_k_point_ev": 1.352}, "mean_of_all_stacks": {"electron_barrier_ev": 4.375, "hole_barrier_ev": 4.082, "percent_with_a_gap": 100.0}, "partly_crystallised": false, "strongest_bragg_peak_of_the_cations": 0.161, "mean_atom_of_the_channel_faces": {"bonds_to_insulator_anions": 1.875, "bonds_to_insulator_cations": 0.25, "bonds_along_the_face": 0.0, "share_with_under_four_bonds": 0.25}, "largest_force_left_ev_angstrom": 0.062, "quench_ps": 13.8, "structure_from_learned_potential": {"lattice_angstrom": [[11.782, 0.0, 0.0], [0.0, 11.782, 0.0], [0.0, 0.0, 35.139]], "sites_fractional": [["Ga", 0.9823, 0.9814, 0.41], ["In", 0.2885, 0.2581, 0.4332], ["Ga", 0.0087, 0.5018, 0.4028], ["In", 0.2222, 0.687, 0.423], ["Ga", 0.4818, 0.9789, 0.4067], ["In", 0.8179, 0.2619, 0.4244], ["Ga", 0.4652, 0.4637, 0.4037], ["In", 0.7839, 0.7428, 0.4289], ["As", 0.1328, 0.3613, 0.3753], ["As", 0.3805, 0.1322, 0.3773], ["As", 0.1249, 0.862, 0.3804], ["As", 0.3831, 0.6288, 0.3745], ["As", 0.6278, 0.3567, 0.3814], ["As", 0.8892, 0.1264, 0.3714], ["As", 0.6271, 0.857, 0.3811], ["As", 0.8779, 0.6344, 0.3724], ["Ga", 0.0102, 0.2582, 0.3332], ["In", 0.2464, 0.999, 0.3363], ["Ga", 0.0029, 0.7559, 0.3346], ["In", 0.2471, 0.4979, 0.3337], ["Ga", 0.5029, 0.2473, 0.3353], ["In", 0.7428, 0.9945, 0.3356], ["Ga", 0.5035, 0.7522, 0.3347], ["In", 0.7436, 0.4962, 0.336], ["As", 0.1151, 0.125, 0.2934], ["As", 0.385, 0.375, 0.2934], ["As", 0.1151, 0.625, 0.2934], ["As", 0.385, 0.875, 0.2934], ["As", 0.6151, 0.125, 0.2934], ["As", 0.885, 0.375, 0.2934], ["As", 0.6151, 0.625, 0.2934], ["As", 0.885, 0.875, 0.2934], ["Ga", 0.0, 0.0, 0.2515], ["In", 0.25, 0.25, 0.2515], ["Ga", 0.0, 0.5, 0.2515], ["In", 0.25, 0.75, 0.2515], ["Ga", 0.5, 0.0, 0.2515], ["In", 0.75, 0.25, 0.2515], ["Ga", 0.5, 0.5, 0.2515], ["In", 0.75, 0.75, 0.2515], ["As", 0.1151, 0.375, 0.2096], ["As", 0.385, 0.125, 0.2096], ["As", 0.1151, 0.875, 0.2096], ["As", 0.385, 0.625, 0.2096], ["As", 0.6151, 0.375, 0.2096], ["As", 0.885, 0.125, 0.2096], ["As", 0.6151, 0.875, 0.2096], ["As", 0.885, 0.625, 0.2096], ["Ga", 0.0, 0.25, 0.1676], ["In", 0.25, 0.0, 0.1676], ["Ga", 0.0, 0.75, 0.1676], ["In", 0.25, 0.5, 0.1676], ["Ga", 0.5, 0.25, 0.1676], ["In", 0.75, 0.0, 0.1676], ["Ga", 0.5, 0.75, 0.1676], ["In", 0.75, 0.5, 0.1676], ["As", 0.1151, 0.125, 0.1257], ["As", 0.385, 0.375, 0.1257], ["As", 0.1151, 0.625, 0.1257], ["As", 0.385, 0.875, 0.1257], ["As", 0.6151, 0.125, 0.1257], ["As", 0.885, 0.375, 0.1257], ["As", 0.6151, 0.625, 0.1257], ["As", 0.885, 0.875, 0.1257], ["Ga", 0.9914, 0.0116, 0.0834], ["In", 0.2528, 0.2439, 0.0823], ["Ga", 0.0062, 0.4968, 0.0856], ["In", 0.2356, 0.763, 0.0861], ["Ga", 0.4938, 0.0058, 0.0834], ["In", 0.7488, 0.2485, 0.081], ["Ga", 0.4949, 0.5075, 0.0867], ["In", 0.7419, 0.755, 0.0834], ["As", 0.1037, 0.3668, 0.0404], ["As", 0.4123, 0.1487, 0.0415], ["As", 0.1135, 0.8954, 0.0438], ["As", 0.3808, 0.6394, 0.0486], ["As", 0.6181, 0.4025, 0.0434], ["As", 0.8787, 0.1293, 0.0354], ["As", 0.608, 0.88, 0.039], ["As", 0.8991, 0.6369, 0.0481], ["Ga", 0.971, 0.2701, 0.9899], ["In", 0.267, 0.0229, 0.0101], ["Ga", 0.9598, 0.8014, 0.0104], ["In", 0.2558, 0.4998, 0.0137], ["Ga", 0.538, 0.3831, 0.9815], ["In", 0.7464, 0.9942, 0.9933], ["Ga", 0.4659, 0.7745, 0.0023], ["In", 0.7771, 0.5115, 0.006], ["Al", 0.4853, 0.7697, 0.554], ["Si", 0.6019, 0.7849, 0.7112], ["O", 0.2728, 0.8346, 0.9106], ["O", 0.3749, 0.248, 0.8671], ["Si", 0.4391, 0.1646, 0.5127], ["O", 0.8429, 0.4811, 0.9096], ["O", 0.8357, 0.7949, 0.5543], ["O", 0.3131, 0.025, 0.7161], ["Si", 0.3419, 0.1312, 0.8862], ["Si", 0.1408, 0.6833, 0.7597], ["O", 0.7228, 0.0914, 0.5526], ["O", 0.0312, 0.4149, 0.6919], ["O", 0.9173, 0.3494, 0.6324], ["O", 0.9752, 0.0546, 0.4578], ["O", 0.7169, 0.6763, 0.6229], ["O", 0.1657, 0.1513, 0.5869], ["O", 0.0955, 0.4382, 0.8436], ["O", 0.187, 0.7184, 0.966], ["O", 0.9278, 0.8039, 0.8314], ["Si", 0.3429, 0.8638, 0.4806], ["O", 0.6796, 0.8736, 0.7354], ["O", 0.8646, 0.0291, 0.73], ["O", 0.1193, 0.3872, 0.7788], ["Si", 0.8537, 0.9762, 0.479], ["Al", 0.3111, 0.122, 0.7534], ["Al", 0.9185, 0.4176, 0.4789], ["Si", 0.1491, 0.8777, 0.6045], ["O", 0.0845, 0.2094, 0.6549], ["O", 0.3994, 0.2366, 0.74], ["Si", 0.0402, 0.8652, 0.8152], ["Si", 0.7354, 0.188, 0.8747], ["O", 0.7389, 0.906, 0.4969], ["O", 0.0448, 0.4594, 0.4967], ["O", 0.3176, 0.4409, 0.8196], ["Si", 0.8666, 0.602, 0.9288], ["O", 0.5402, 0.4176, 0.8486], ["O", 0.0764, 0.7927, 0.7767], ["Si", 0.7767, 0.0516, 0.5931], ["Si", 0.1256, 0.6225, 0.9387], ["O", 0.0864, 0.1423, 0.5156], ["Si", 0.2102, 0.7667, 0.8755], ["O", 0.5713, 0.9675, 0.8319], ["Si", 0.1915, 0.4688, 0.8095], ["O", 0.2861, 0.1126, 0.6481], ["Al", 0.3981, 0.3897, 0.8576], ["O", 0.0211, 0.9955, 0.8047], ["Si", 0.4665, 0.8098, 0.6451], ["Si", 0.3125, 0.5608, 0.5641], ["O", 0.4273, 0.0955, 0.9221], ["O", 0.796, 0.6235, 0.836], ["Si", 0.9285, 0.3679, 0.5848], ["O", 0.5151, 0.8136, 0.6013], ["O", 0.0566, 0.5963, 0.6489], ["O", 0.0618, 0.6237, 0.7255], ["O", 0.0504, 0.8434, 0.5743], ["O", 0.2127, 0.5438, 0.5329], ["O", 0.4654, 0.2812, 0.534], ["O", 0.904, 0.0027, 0.5829], ["O", 0.2644, 0.7214, 0.743], ["O", 0.3884, 0.8716, 0.8058], ["O", 0.2011, 0.5091, 0.9515], ["O", 0.6337, 0.7629, 0.5463], ["O", 0.0164, 0.4663, 0.5719], ["O", 0.4576, 0.4569, 0.6624], ["Si", 0.51, 0.1948, 0.7622], ["O", 0.6044, 0.4509, 0.5446], ["Si", 0.6087, 0.1157, 0.689], ["Si", 0.4142, 0.7493, 0.8265], ["O", 0.2467, 0.9473, 0.5004], ["O", 0.4442, 0.0848, 0.7849], ["O", 0.7755, 0.6243, 0.9622], ["O", 0.8544, 0.8275, 0.6997], ["O", 0.547, 0.3231, 0.6031], ["O", 0.8639, 0.9024, 0.4375], ["O", 0.9031, 0.4453, 0.8021], ["O", 0.6125, 0.1417, 0.8864], ["Si", 0.0374, 0.1709, 0.4735], ["O", 0.3902, 0.4299, 0.9751], ["Al", 0.072, 0.1255, 0.7887], ["O", 0.6356, 0.3859, 0.9446], ["Si", 0.3937, 0.5661, 0.6779], ["O", 0.5612, 0.1068, 0.5009], ["O", 0.3613, 0.1729, 0.4767], ["O", 0.6011, 0.134, 0.7344], ["O", 0.3914, 0.6638, 0.5529], ["O", 0.1631, 0.1013, 0.9744], ["Si", 0.5614, 0.059, 0.9199], ["Si", 0.8938, 0.1627, 0.7332], ["Si", 0.6901, 0.1397, 0.5119], ["O", 0.8005, 0.2411, 0.9096], ["O", 0.7602, 0.6938, 0.4842], ["O", 0.2568, 0.5806, 0.6735], ["Al", 0.5655, 0.3696, 0.6488], ["O", 0.1283, 0.2014, 0.4424], ["O", 0.8493, 0.3649, 0.9795], ["O", 0.5783, 0.8397, 0.6698], ["Si", 0.4406, 0.9922, 0.8201], ["O", 0.4827, 0.7751, 0.7324], ["O", 0.2095, 0.1287, 0.9012], ["Si", 0.7262, 0.3971, 0.5334], ["Si", 0.3033, 0.418, 0.9376], ["O", 0.9746, 0.2495, 0.5681], ["O", 0.8727, 0.5851, 0.6872], ["O", 0.3412, 0.8791, 0.9848], ["O", 0.8113, 0.2181, 0.7641], ["O", 0.7098, 0.9391, 0.6063], ["Si", 0.8337, 0.7406, 0.8565], ["O", 0.0245, 0.1709, 0.743], ["O", 0.8816, 0.2402, 0.6904], ["O", 0.3631, 0.4141, 0.4357], ["Si", 0.807, 0.546, 0.7985], ["Si", 0.1847, 0.6351, 0.6386], ["Si", 0.7807, 0.9392, 0.7107], ["Si", 0.6273, 0.3744, 0.8183], ["O", 0.2529, 0.2942, 0.9445], ["O", 0.2997, 0.7408, 0.4714], ["O", 0.9445, 0.937, 0.5127], ["O", 0.7299, 0.2956, 0.8392], ["O", 0.1352, 0.8478, 0.8491], ["O", 0.4181, 0.7078, 0.957], ["O", 0.8875, 0.4303, 0.4299], ["O", 0.9851, 0.2406, 0.8159], ["Al", 0.8351, 0.2087, 0.8124], ["O", 0.7975, 0.3844, 0.5738], ["O", 0.391, 0.4524, 0.5713], ["O", 0.8049, 0.4652, 0.5049], ["O", 0.4177, 0.9204, 0.4482], ["Si", 0.1602, 0.1147, 0.6312], ["O", 0.7307, 0.8296, 0.861], ["Al", 0.7801, 0.3672, 0.9333], ["Si", 0.9351, 0.8956, 0.5564], ["O", 0.3689, 0.9018, 0.654], ["O", 0.14, 0.6621, 0.8952], ["Si", 0.9949, 0.3016, 0.6695], ["O", 0.4184, 0.5703, 0.7231], ["O", 0.8335, 0.6299, 0.7637], ["Si", 0.3949, 0.6809, 0.7491], ["O", 0.0361, 0.2467, 0.9435], ["O", 0.1814, 0.7712, 0.6312], ["O", 0.4911, 0.0774, 0.6705], ["Si", 0.0107, 0.5534, 0.6897], ["Si", 0.3144, 0.9654, 0.5405], ["O", 0.4175, 0.8717, 0.5241], ["O", 0.9959, 0.6031, 0.9501], ["O", 0.5215, 0.7628, 0.8546], ["O", 0.3073, 0.7068, 0.8507], ["O", 0.3557, 0.4584, 0.8994], ["O", 0.5745, 0.927, 0.905], ["Al", 0.8244, 0.6949, 0.7207], ["O", 0.6907, 0.4725, 0.794], ["O", 0.3772, 0.0836, 0.5454], ["O", 0.2374, 0.5779, 0.6019], ["Al", 0.6811, 0.7973, 0.5983], ["O", 0.4366, 0.6793, 0.6545], ["O", 0.7035, 0.276, 0.5123], ["O", 0.7064, 0.4332, 0.6534], ["Si", 0.5015, 0.3763, 0.5641], ["O", 0.6788, 0.6678, 0.7029], ["O", 0.6361, 0.2434, 0.6708], ["O", 0.8692, 0.876, 0.98], ["O", 0.168, 0.5963, 0.7936], ["O", 0.2592, 0.9146, 0.5783], ["Al", 0.7733, 0.2805, 0.6494], ["O", 0.1694, 0.3315, 0.5434], ["O", 0.7774, 0.098, 0.4777], ["O", 0.1127, 0.9848, 0.6311], ["Si", 0.0181, 0.3762, 0.8108], ["Si", 0.3631, 0.0281, 0.6742], ["O", 0.5705, 0.283, 0.7893], ["O", 0.9328, 0.2644, 0.4752], ["Si", 0.744, 0.7842, 0.5177], ["Si", 0.1615, 0.1894, 0.94], ["O", 0.6295, 0.0715, 0.9591], ["O", 0.2143, 0.1301, 0.7879], ["O", 0.7847, 0.1616, 0.62], ["Si", 0.3049, 0.7858, 0.9523], ["O", 0.8764, 0.7055, 0.8985], ["O", 0.081, 0.6016, 0.433], ["Si", 0.6028, 0.8712, 0.8639], ["O", 0.7108, 0.0258, 0.6819], ["O", 0.4314, 0.6584, 0.7925], ["Si", 0.11, 0.4549, 0.5358], ["Al", 0.736, 0.5832, 0.6595], ["O", 0.3616, 0.0315, 0.8547], ["Si", 0.1014, 0.2169, 0.5534], ["O", 0.8062, 0.1065, 0.8466]]}, "structure_after_r2scan": {"lattice_angstrom": [[11.782, 0.0, 0.0], [0.0, 11.782, 0.0], [0.0, 0.0, 35.139]], "sites_fractional": [["Ga", 0.9769, 0.9737, 0.4088], ["In", 0.2891, 0.2478, 0.4358], ["Ga", 0.0097, 0.5023, 0.4039], ["In", 0.2196, 0.685, 0.4234], ["Ga", 0.4813, 0.9737, 0.4086], ["In", 0.8171, 0.2706, 0.4191], ["Ga", 0.4637, 0.4616, 0.4056], ["In", 0.7803, 0.7331, 0.4285], ["As", 0.1318, 0.357, 0.3776], ["As", 0.3825, 0.1281, 0.3787], ["As", 0.1235, 0.858, 0.3805], ["As", 0.3818, 0.6259, 0.3755], ["As", 0.6259, 0.3566, 0.3813], ["As", 0.8892, 0.1231, 0.3706], ["As", 0.6243, 0.8515, 0.3817], ["As", 0.8797, 0.6313, 0.3717], ["Ga", 0.011, 0.2581, 0.3334], ["In", 0.2461, 0.9976, 0.337], ["Ga", 0.0026, 0.7543, 0.3341], ["In", 0.2446, 0.4942, 0.3347], ["Ga", 0.5015, 0.2453, 0.3355], ["In", 0.7399, 0.9914, 0.336], ["Ga", 0.5007, 0.7494, 0.3348], ["In", 0.7429, 0.4952, 0.3358], ["As", 0.1151, 0.125, 0.2934], ["As", 0.385, 0.375, 0.2934], ["As", 0.1151, 0.625, 0.2934], ["As", 0.385, 0.875, 0.2934], ["As", 0.6151, 0.125, 0.2934], ["As", 0.885, 0.375, 0.2934], ["As", 0.6151, 0.625, 0.2934], ["As", 0.885, 0.875, 0.2934], ["Ga", 0.0, 0.0, 0.2515], ["In", 0.25, 0.25, 0.2515], ["Ga", 0.0, 0.5, 0.2515], ["In", 0.25, 0.75, 0.2515], ["Ga", 0.5, 0.0, 0.2515], ["In", 0.75, 0.25, 0.2515], ["Ga", 0.5, 0.5, 0.2515], ["In", 0.75, 0.75, 0.2515], ["As", 0.1151, 0.375, 0.2096], ["As", 0.385, 0.125, 0.2096], ["As", 0.1151, 0.875, 0.2096], ["As", 0.385, 0.625, 0.2096], ["As", 0.6151, 0.375, 0.2096], ["As", 0.885, 0.125, 0.2096], ["As", 0.6151, 0.875, 0.2096], ["As", 0.885, 0.625, 0.2096], ["Ga", 0.0, 0.25, 0.1676], ["In", 0.25, 0.0, 0.1676], ["Ga", 0.0, 0.75, 0.1676], ["In", 0.25, 0.5, 0.1676], ["Ga", 0.5, 0.25, 0.1676], ["In", 0.75, 0.0, 0.1676], ["Ga", 0.5, 0.75, 0.1676], ["In", 0.75, 0.5, 0.1676], ["As", 0.1151, 0.125, 0.1257], ["As", 0.385, 0.375, 0.1257], ["As", 0.1151, 0.625, 0.1257], ["As", 0.385, 0.875, 0.1257], ["As", 0.6151, 0.125, 0.1257], ["As", 0.885, 0.375, 0.1257], ["As", 0.6151, 0.625, 0.1257], ["As", 0.885, 0.875, 0.1257], ["Ga", 0.9947, 0.0077, 0.0828], ["In", 0.2565, 0.2411, 0.0818], ["Ga", 0.008, 0.4946, 0.0852], ["In", 0.2408, 0.7576, 0.0856], ["Ga", 0.4947, 0.0053, 0.0829], ["In", 0.7535, 0.2444, 0.0807], ["Ga", 0.4989, 0.5034, 0.0862], ["In", 0.7448, 0.7522, 0.0835], ["As", 0.1079, 0.3649, 0.0397], ["As", 0.4144, 0.1464, 0.04], ["As", 0.1169, 0.8888, 0.0433], ["As", 0.3868, 0.6349, 0.0473], ["As", 0.6219, 0.3961, 0.043], ["As", 0.8846, 0.1258, 0.0348], ["As", 0.6109, 0.8774, 0.0394], ["As", 0.8992, 0.6315, 0.0474], ["Ga", 0.9817, 0.267, 0.9891], ["In", 0.2716, 0.0139, 0.0094], ["Ga", 0.9641, 0.7928, 0.0103], ["In", 0.2622, 0.4954, 0.0119], ["Ga", 0.5441, 0.3762, 0.9809], ["In", 0.7522, 0.9871, 0.9937], ["Ga", 0.4736, 0.7693, 0.0017], ["In", 0.7804, 0.5048, 0.0041], ["Al", 0.4957, 0.7479, 0.5532], ["Si", 0.6139, 0.7587, 0.7105], ["O", 0.2786, 0.8214, 0.9097], ["O", 0.3865, 0.228, 0.864], ["Si", 0.4414, 0.1513, 0.5143], ["O", 0.8547, 0.4702, 0.9089], ["O", 0.8442, 0.7699, 0.5536], ["O", 0.3196, 0.0046, 0.7142], ["Si", 0.3487, 0.1143, 0.8841], ["Si", 0.1504, 0.6655, 0.7577], ["O", 0.6987, 0.0424, 0.5581], ["O", 0.0413, 0.3926, 0.6927], ["O", 0.9266, 0.3268, 0.6338], ["O", 0.9726, 0.0402, 0.4574], ["O", 0.7259, 0.6438, 0.6219], ["O", 0.1633, 0.1292, 0.5859], ["O", 0.108, 0.4193, 0.8418], ["O", 0.201, 0.6999, 0.9654], ["O", 0.9327, 0.7884, 0.8282], ["Si", 0.3465, 0.8519, 0.4821], ["O", 0.6928, 0.8463, 0.7348], ["O", 0.8761, 0.0032, 0.7289], ["O", 0.1278, 0.3686, 0.7768], ["Si", 0.858, 0.9568, 0.4797], ["Al", 0.3215, 0.1024, 0.7511], ["Al", 0.9157, 0.4041, 0.4797], ["Si", 0.1524, 0.8586, 0.6058], ["O", 0.0965, 0.1894, 0.6556], ["O", 0.4124, 0.2146, 0.7376], ["Si", 0.048, 0.8474, 0.8134], ["Si", 0.7455, 0.1723, 0.8753], ["O", 0.7447, 0.8791, 0.4958], ["O", 0.0383, 0.4451, 0.5007], ["O", 0.3279, 0.4206, 0.817], ["Si", 0.8767, 0.5923, 0.9276], ["O", 0.5495, 0.3969, 0.8472], ["O", 0.0861, 0.7738, 0.7754], ["Si", 0.7812, 0.0193, 0.5945], ["Si", 0.1341, 0.6083, 0.9378], ["O", 0.0734, 0.1239, 0.5153], ["Si", 0.2168, 0.7526, 0.8747], ["O", 0.5773, 0.95, 0.831], ["Si", 0.202, 0.4498, 0.8072], ["O", 0.2951, 0.086, 0.645], ["Al", 0.4065, 0.3705, 0.8557], ["O", 0.0316, 0.9781, 0.8028], ["Si", 0.4789, 0.7848, 0.6446], ["Si", 0.3239, 0.5435, 0.5625], ["O", 0.4336, 0.0777, 0.9198], ["O", 0.8056, 0.6054, 0.8347], ["Si", 0.9397, 0.357, 0.5869], ["O", 0.5263, 0.7872, 0.6008], ["O", 0.0671, 0.5698, 0.6473], ["O", 0.0719, 0.6054, 0.7236], ["O", 0.0563, 0.8236, 0.5748], ["O", 0.227, 0.5135, 0.5316], ["O", 0.4597, 0.2707, 0.5352], ["O", 0.9069, 0.9848, 0.5774], ["O", 0.2734, 0.7049, 0.7409], ["O", 0.3956, 0.853, 0.804], ["O", 0.2047, 0.4911, 0.949], ["O", 0.6438, 0.7383, 0.5458], ["O", 0.0373, 0.4479, 0.5757], ["O", 0.4696, 0.4314, 0.664], ["Si", 0.5205, 0.1725, 0.7611], ["O", 0.6078, 0.4314, 0.5489], ["Si", 0.6175, 0.089, 0.6889], ["Si", 0.4202, 0.7314, 0.8253], ["O", 0.252, 0.9335, 0.5036], ["O", 0.4517, 0.0651, 0.7837], ["O", 0.7837, 0.6176, 0.9601], ["O", 0.866, 0.802, 0.6982], ["O", 0.55, 0.2952, 0.6047], ["O", 0.8608, 0.892, 0.4363], ["O", 0.9128, 0.4246, 0.8022], ["O", 0.6224, 0.124, 0.8857], ["Si", 0.0313, 0.158, 0.4727], ["O", 0.397, 0.4245, 0.9734], ["Al", 0.0843, 0.1074, 0.7872], ["O", 0.6452, 0.3828, 0.9449], ["Si", 0.4028, 0.5414, 0.6771], ["O", 0.5658, 0.101, 0.5018], ["O", 0.3618, 0.1574, 0.4786], ["O", 0.6112, 0.1073, 0.7344], ["O", 0.4094, 0.6365, 0.5473], ["O", 0.1688, 0.0834, 0.9713], ["Si", 0.5679, 0.0416, 0.9186], ["Si", 0.9036, 0.1367, 0.7328], ["Si", 0.6923, 0.1139, 0.5193], ["O", 0.8052, 0.2305, 0.9103], ["O", 0.7692, 0.6681, 0.483], ["O", 0.2673, 0.5537, 0.6693], ["Al", 0.5751, 0.3422, 0.6499], ["O", 0.1287, 0.1893, 0.4439], ["O", 0.8575, 0.3581, 0.979], ["O", 0.59, 0.8147, 0.6695], ["Si", 0.4465, 0.9733, 0.819], ["O", 0.4949, 0.7493, 0.7318], ["O", 0.2166, 0.1198, 0.899], ["Si", 0.7304, 0.3775, 0.5386], ["Si", 0.3103, 0.403, 0.9364], ["O", 0.9747, 0.2374, 0.5685], ["O", 0.8835, 0.5602, 0.6859], ["O", 0.3454, 0.8682, 0.9844], ["O", 0.8224, 0.1891, 0.7647], ["O", 0.7349, 0.9008, 0.6115], ["Si", 0.842, 0.7242, 0.8546], ["O", 0.0347, 0.1494, 0.7416], ["O", 0.8908, 0.2154, 0.6906], ["O", 0.3627, 0.4042, 0.4365], ["Si", 0.8171, 0.5253, 0.7979], ["Si", 0.1923, 0.6185, 0.637], ["Si", 0.7921, 0.9131, 0.7095], ["Si", 0.637, 0.3528, 0.8171], ["O", 0.2667, 0.2772, 0.9453], ["O", 0.3022, 0.7302, 0.4719], ["O", 0.9538, 0.9044, 0.5098], ["O", 0.7391, 0.2738, 0.8382], ["O", 0.14, 0.8313, 0.848], ["O", 0.4313, 0.7016, 0.9558], ["O", 0.8897, 0.4303, 0.431], ["O", 0.9978, 0.2209, 0.8147], ["Al", 0.8479, 0.1855, 0.813], ["O", 0.812, 0.3909, 0.5768], ["O", 0.3967, 0.4373, 0.5778], ["O", 0.7924, 0.4344, 0.5035], ["O", 0.4208, 0.9113, 0.4502], ["Si", 0.1664, 0.0938, 0.6303], ["O", 0.7368, 0.8105, 0.8593], ["Al", 0.7886, 0.359, 0.9328], ["Si", 0.943, 0.8721, 0.5543], ["O", 0.3804, 0.8761, 0.6536], ["O", 0.1469, 0.6484, 0.8944], ["Si", 0.0048, 0.2789, 0.6705], ["O", 0.4201, 0.5471, 0.7228], ["O", 0.845, 0.6057, 0.7624], ["Si", 0.4021, 0.6598, 0.748], ["O", 0.0479, 0.2404, 0.943], ["O", 0.1798, 0.7561, 0.635], ["O", 0.5, 0.0526, 0.67], ["Si", 0.0215, 0.5307, 0.6885], ["Si", 0.3223, 0.9482, 0.5431], ["O", 0.4235, 0.8542, 0.5257], ["O", 0.0043, 0.5941, 0.9498], ["O", 0.5276, 0.7452, 0.8533], ["O", 0.3131, 0.6919, 0.8498], ["O", 0.3612, 0.4381, 0.8973], ["O", 0.582, 0.9097, 0.9038], ["Al", 0.8356, 0.67, 0.7193], ["O", 0.7011, 0.4512, 0.7932], ["O", 0.3856, 0.0665, 0.5475], ["O", 0.2455, 0.5871, 0.5971], ["Al", 0.6962, 0.766, 0.5974], ["O", 0.4487, 0.6546, 0.6546], ["O", 0.7156, 0.2444, 0.5299], ["O", 0.7164, 0.4043, 0.6541], ["Si", 0.5033, 0.3569, 0.5672], ["O", 0.6899, 0.6412, 0.702], ["O", 0.6464, 0.216, 0.671], ["O", 0.8731, 0.8682, 0.9806], ["O", 0.1789, 0.5772, 0.7912], ["O", 0.2652, 0.8954, 0.5806], ["Al", 0.7834, 0.252, 0.6495], ["O", 0.1717, 0.3064, 0.5414], ["O", 0.7872, 0.0766, 0.4878], ["O", 0.1134, 0.9665, 0.6318], ["Si", 0.0291, 0.3569, 0.8096], ["Si", 0.3715, 0.0039, 0.6724], ["O", 0.5811, 0.2618, 0.7878], ["O", 0.9285, 0.2528, 0.4721], ["Si", 0.7531, 0.7581, 0.5168], ["Si", 0.1704, 0.1773, 0.9388], ["O", 0.6316, 0.0551, 0.9585], ["O", 0.226, 0.1153, 0.7858], ["O", 0.7936, 0.1336, 0.6197], ["Si", 0.3146, 0.7741, 0.9513], ["O", 0.889, 0.6933, 0.8964], ["O", 0.0821, 0.5965, 0.4359], ["Si", 0.6093, 0.8532, 0.8628], ["O", 0.72, 0.0003, 0.6818], ["O", 0.4359, 0.6388, 0.7918], ["Si", 0.1181, 0.4333, 0.5365], ["Al", 0.7462, 0.5537, 0.6589], ["O", 0.3653, 0.0119, 0.8531], ["Si", 0.0979, 0.1965, 0.5527], ["O", 0.8217, 0.0896, 0.8492]]}, "definitions": "The barrier for holes is the channel's valence edge less the insulator's, and that for electrons is the insulator's conduction edge less the channel's. By our own rule, the glass's valence edge passes over one filled level for every 20 anions, which in oxides usually puts it 0.2 to 0.7 eV under the highest, and with nitrogen can put it further. Its conduction edge passes over up to as many empty levels that are spread over fewer than ten atoms.", "run_times": ["r²SCAN and HSE06 on the channel's crystal in our DFT code (8 atoms): 279 s on 16 vCPUs (AMD EPYC).", "melt, quench and vibrations of the glass with PET-MAD, 6 runs (116 atoms): 2,184 to 2,346 s each on 4 vCPUs (AMD EPYC).", "r²SCAN relaxation of the glass in our DFT code, 6 runs (116 atoms): 107 to 225 s each on 16 vCPUs (AMD EPYC, Intel Xeon).", "levels of the glass in our DFT code, once with HSE06 and twice with dielectric-dependent PBE0, 6 runs (116 atoms): 189 to 423 s each on 16 vCPUs (AMD EPYC).", "melt and quench of the insulator on the channel with PET-MAD, 10 runs (274 atoms): 495 to 1,045 s each on 16 vCPUs (AMD EPYC, Intel Xeon).", "r²SCAN relaxation of the stack in our DFT code, 10 runs (274 atoms): 295 to 503 s each on 16 vCPUs (AMD EPYC, Intel Xeon)."]}